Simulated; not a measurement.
{"formula": "ScMg", "space_group": "Pm-3m", "property": "altermagnetism and spin splitting", "method": {"name": "r²SCAN", "program": "dft", "known_error": "Its classing of a given order agreed with a second analysis for all 137 antiferromagnets in our tests, so it is as sure as the calculated order and structure."}, "caution": "The crystal's structure or ground state is in some doubt; see the notes after the results.", "structure": {"cell": {"a": 3.598}, "sites": [["Sc", "1a", 0, 0, 0], ["Mg", "1b", 0.5, 0.5, 0.5]], "relaxed_in": "r²SCAN", "starting_structure": "a calculated one from the Materials Project"}, "values": {"is_altermagnet": false, "largest_spin_moment_within_a_sphere_μB": 0.19}, "ground_state": {"method": "r²SCAN", "program": "dft", "energy_above_hull_meV_per_atom": 0, "magnetic_order": "antiferromagnetic", "kind_of_order_is_decided_in_this_method": false}, "notes_on_the_results": {"notes": ["In the calculated order, spins are opposed in 1/3 of the Sc–Sc pairs at 3.60 Å and in 2/3 at 5.09 Å. The real crystal's pattern can be another.", "It isn't an altermagnet, since a translation takes one spin's atoms to the other's, which makes the two spins' bands the same at every k-point. None of the orders that were searched is one.", "The remaining notes are on the crystal's structure and ground state.", "The magnetic order is undecided, since the lowest states are too close to rank with confidence. DFT often gives a metal weak moments that the real one lacks, so this one's may not be real.", "In its magnetic order, a distortion strains the crystal by up to 0.8%, which is averaged out in the structure that is given."]}}